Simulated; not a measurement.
{"formula": "La2Mg4RuPd", "space_group": "Amm2", "property": "electric field gradients and quadrupole couplings", "method": {"name": "r²SCAN", "program": "our DFT code", "known_error": "In our tests on 74 crystals, 83 quadrupole couplings of various elements lay typically 10% from the measured ones, and within 25% four times in five, though small ones can be far off."}, "notes": ["The gradients are for atoms at rest. Vzz is the tensor's principal value of largest size. A coupling is the size of eQVzz/h, for the isotope's tabulated quadrupole moment Q (Stone, IAEA, INDC(NDS)-0833, 2021). A site's number counts its element's sites in the structure's order.", "The gradient at Pd is what is left of large parts that cancel. In our repeats of gradients over 0.3 × 10²¹ V/m² that passed our other checks, our DFT code's and VASP's sizes differed by over a quarter at 3 of 36 sites of Pd and 12 of 55 of Pt."], "caution": "Some of these results are doubtful; see the notes after them.", "structure": {"cell": {"a": 8.098, "b": 4.491, "c": 10.362}, "sites": [["La", "2a", 0, 0, 0], ["La", "2b", 0.5, 0, 0.1026], ["Mg", "4c", 0.1948, 0, 0.7012], ["Mg", "4c", 0.2992, 0, 0.3841], ["Ru", "2a", 0, 0, 0.2302], ["Pd", "2b", 0.5, 0, 0.8255]], "relaxed_in": "r²SCAN", "starting_structure": "a calculated one from the Open Quantum Materials Database"}, "values": {"sites": {"La1": {"Vzz_1e21_V_per_m2": 14.1, "asymmetry": 0.59, "Vzz_axis": "along c (towards a neighbouring Ru)", "isotope": "139La", "quadrupole_coupling_size_MHz": 70.3, "highest_NQR_line_MHz": 14.5}, "La2": {"Vzz_1e21_V_per_m2": 3.93, "asymmetry": 0.28, "Vzz_axis": "along a", "isotope": "139La", "quadrupole_coupling_size_MHz": 19.6, "highest_NQR_line_MHz": 4.16}, "Mg1": {"Vzz_1e21_V_per_m2": 0.99, "asymmetry": 0.26, "isotope": "25Mg", "quadrupole_coupling_size_MHz": 4.76, "highest_NQR_line_MHz": 1.41}, "Mg2": {"Vzz_1e21_V_per_m2": -0.87, "asymmetry": 0.1, "isotope": "25Mg", "quadrupole_coupling_size_MHz": 4.21, "highest_NQR_line_MHz": 1.26}, "Ru": {"Vzz_1e21_V_per_m2": 12.6, "asymmetry": 0.56, "isotope": "101Ru", "quadrupole_coupling_size_MHz": 140, "highest_NQR_line_MHz": 39.9}, "Pd": {"Vzz_1e21_V_per_m2": 12.1, "asymmetry": 0.28, "isotope": "105Pd", "quadrupole_coupling_size_MHz": 193, "highest_NQR_line_MHz": 57.1}}}, "ground_state": {"method": "r²SCAN", "program": "our DFT code", "energy_above_hull_meV_per_atom": 15, "magnetic_order": "none"}, "notes_on_the_results": {"notes": ["At Mg1, Mg2, Ru and Pd, a coarser mesh of k-points may change the gradient by up to a quarter, or by 0.04 × 10²¹ V/m² where it is small.", "The remaining notes are on the crystal's structure and ground state.", "The crystal's relaxation moved far from the starting structure."]}, "run_times": {"this_property": ["Our DFT code, r²SCAN single point with electric field gradients, 2 runs (8 atoms): 20 s (1,024 k-points) and 32 s (2,160 k-points) on 16 vCPUs (AMD EPYC)."]}}